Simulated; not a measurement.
{"formula": "Ag4V2O7", "space_group": "Pbca", "property": "a calculation that gave no result", "of": "relaxed structure and ground state", "method": {"name": "PBEsol", "program": "VASP 6.6.1", "in_general": "The crystal is relaxed with density functional theory in VASP, a plane-wave PAW code, using PBEsol, a GGA functional, with spin. DFT starts from a learned potential's guess (PET-MAD or PET-OMat) where that lies near the starting structure, and from the starting structure too where the guess goes far. A few collinear magnetic orders are tried wherever a moment survives, and the relaxation keeps the starting symmetry unless such an order lowers it. All this is at 0 K, for perfectly ordered crystals, without zero-point energy, spin–orbit coupling, a Hubbard U or long-range dispersion forces. VASP gives the energies, forces and stresses, and our own optimiser moves the atoms and the cell, with the stress corrected for the finite cutoff."}, "notes": ["Its times may leave out other runs that it had begun."], "structure": {"relaxed_in": null, "starting_structure": "a measured one from the Crystallography Open Database", "before_relaxation": {"space_group": "Pbca", "cell": {"a": 10.89, "b": 13.925, "c": 18.82}, "sites": [["Ag", "8c", 0.0009, 0.1409, 0.0898], ["Ag", "8c", 0.0018, 0.6235, 0.9165], ["Ag", "8c", 0.0091, 0.1146, 0.4176], ["Ag", "8c", 0.009, 0.1303, 0.9141], ["Ag", "8c", 0.2228, 0.1011, 0.6733], ["Ag", "8c", 0.2485, 0.1221, 0.3294], ["Ag", "8c", 0.2493, 0.1295, 0.8355], ["Ag", "8c", 0.2488, 0.1576, 0.161], ["V", "8c", 0.0142, 0.7493, 0.743], ["V", "8c", 0.0174, 0.0166, 0.2421], ["V", "8c", 0.2451, 0.0032, 0.9981], ["V", "8c", 0.2446, 0.7291, 0.5012], ["O", "8c", 0.01, 0.0818, 0.7089], ["O", "8c", 0.032, 0.622, 0.2105], ["O", "8c", 0.065, 0.5067, 0.3347], ["O", "8c", 0.085, 0.74, 0.324], ["O", "8c", 0.095, 0.6945, 0.6786], ["O", "8c", 0.127, 0.6926, 0.0009], ["O", "8c", 0.132, 0.0846, 0.0049], ["O", "8c", 0.144, 0.2381, 0.7584], ["O", "8c", 0.159, 0.5031, 0.0694], ["O", "8c", 0.168, 0.232, 0.4251], ["O", "8c", 0.168, 0.6114, 0.5003], ["O", "8c", 0.172, 0.0289, 0.2271], ["O", "8c", 0.172, 0.2333, 0.5783], ["O", "8c", 0.179, 0.5078, 0.9175]]}}, "notes_on_the_results": {"notes": ["It was stopped before it finished."]}, "run_times": {"this_calculation": ["The learned potential PET-OMat, first guess at the structure, which DFT may not use (208 atoms): 1.9 min on 4 vCPUs (AMD EPYC).", "VASP, PBEsol single point, 2 runs (208 atoms, 2 k-points, spin-polarised, light settings): 3.6 to 6.3 h each on 32 vCPUs (AMD EPYC).", "The learned potential PET-OMat, finite-difference Hessian to precondition DFT's relaxation, 2 runs (208 atoms): 99 s to 2.1 min each on 4 vCPUs (AMD EPYC).", "VASP, PBEsol relaxation, unfinished, 2 runs (208 atoms, 2 k-points): 5.0 to 10 h each on 32 vCPUs (AMD EPYC).", "Together these used 797 vCPU-hours."]}}